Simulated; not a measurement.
{"formula": "Ba2PdGa7", "space_group": "P-4m2", "property": "relaxed structure and formation energy", "method": {"name": "r²SCAN", "program": "dft", "known_error": "On alloys and other crystals with few anions or none in our tests, it missed measured formation enthalpies by 0.05 eV per atom and volumes by 1.5% on average. Its competing phases and elements may have used any of our builds. Put on one zero, their energies agreed within 0.13 meV per atom in nine of ten, but about one magnetic run in fifty ended in another state."}, "notes": ["A learned potential took the relaxation's first steps, and DFT finished it. No distortion of lower symmetry was looked for, except any that an order of spins or orbitals brings, so the crystal may be unstable against one.", "The hull is built from a list of measured and predicted phases of these elements, in the same method. Most of those were relaxed by a learned potential and then loosely by DFT, which in a few left the potential's cell as it was.", "In our tests the cohesive energies of 22 transition metals missed by 0.4 eV per atom on average, and a compound carries its elements' errors in proportion.", "The states at the Fermi level are averaged over about 0.1 eV.", "A label such as Ga1 counts that element's sites, in the structure's order.", "The formation energy is relative to bcc Ba, fcc Pd (ferromagnetic in r²SCAN, unlike the real metal; the moments lower that metal by about 10 meV per Pd atom) and α-Ga.", "Our list of phases has no other structure of this formula, so none was compared."], "structure": {"cell": {"a": 4.538, "c": 10.712}, "sites": [["Ba", "2g", 0, 0.5, 0.2484], ["Pd", "1a", 0, 0, 0], ["Ga", "1b", 0.5, 0.5, 0], ["Ga", "1c", 0.5, 0.5, 0.5], ["Ga", "1d", 0, 0, 0.5], ["Ga", "2g", 0, 0.5, 0.6315], ["Ga", "2g", 0, 0.5, 0.882]], "relaxed_in": "r²SCAN", "before_relaxation": {"source": "a calculated one from the Alexandria database", "space_group": "P-4m2", "cell": {"a": 4.58, "c": 10.863}, "sites": [["Ba", "2g", 0, 0.5, 0.2485], ["Pd", "1a", 0, 0, 0], ["Ga", "1b", 0.5, 0.5, 0], ["Ga", "1c", 0.5, 0.5, 0.5], ["Ga", "1d", 0, 0, 0.5], ["Ga", "2g", 0, 0.5, 0.6322], ["Ga", "2g", 0, 0.5, 0.8808]]}}, "values": {"formation_energy_eV_per_atom": -0.544, "energy_above_hull_meV_per_atom": 22, "cohesive_energy_eV_per_atom": 3.35, "band_gap_eV": 0.0, "states_at_fermi_level_per_eV_per_atom": 0.47, "unenhanced_sommerfeld_coefficient_mJ_per_K2_per_mol_of_atoms": 1.11, "density_g_per_cm3": 6.54, "volume_Å3_per_atom": 22.06, "magnetic_order": "none", "dimensions_of_bonding": 3, "is_polar": false, "nearest_neighbours_Å": {"Ga–Ga": 2.6, "Pd–Ga": 2.6, "Ba–Ga": 3.46}, "neighbours": {"Ba": "14 Ga (4 at 3.46, 6 at 3.50 and 4 at 3.52 Å) and 2 Pd at 3.50 Å", "Pd": "8 Ga (4 at 2.60 and 4 at 3.21 Å) and 4 Ba at 3.50 Å", "Ga1": "4 Ga at 2.60 Å, 4 Pd at 3.21 Å and 4 Ba at 3.50 Å", "Ga2 and Ga3": "8 Ga (4 at 2.67 and 4 at 3.21 Å) and 4 Ba at 3.52 Å [distorted cuboctahedron]", "Ga4": "5 Ga (4 at 2.67 and 1 at 2.68 Å) and 4 Ba at 3.46 Å", "Ga5": "2 Pd at 2.60 Å, 3 Ga (2 at 2.60 and 1 at 2.68 Å) and 4 Ba at 3.50 Å"}, "lowest_mixture_of_other_formulas": [{"formula": "BaGa4", "space_group": "I4/mmm", "share_of_atoms": 0.75, "formation_energy_eV_per_atom": -0.509, "structure_is_from": "the Materials Project"}, {"formula": "BaPd2Ga2", "space_group": "P2_1/c", "share_of_atoms": 0.25, "formation_energy_eV_per_atom": -0.739, "structure_is_by_analogy": true}], "energy_above_that_mixture_meV_per_atom": 22}, "notes_on_the_results": {"notes": ["The relaxed crystal is itself among the listed phases, one from Alexandria.", "No moments survive from a start with parallel spins."]}, "run_times": {"relaxation_and_ground_state": ["The learned potential PET-MAD, first guess at the structure, which DFT may not use (10 atoms): 15 s on 4 vCPUs (AMD EPYC).", "r²SCAN single point, 4 runs (10 atoms): from 12 s (144 k-points, light settings) to 32 s (384 k-points) on 4 vCPUs (AMD EPYC), summing to 90 s.", "r²SCAN relaxation (10 atoms, 192 k-points, 5 steps): 10 s on 16 vCPUs (AMD EPYC).", "r²SCAN single point with band energies (10 atoms, 196 k-points, bands at 121 k-points): 16 s on 16 vCPUs (AMD EPYC).", "Together these used 14 vCPU-minutes."]}}